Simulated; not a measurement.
{"formula": "Rb6Hg3F14", "space_group": "P3", "property": "electric field gradients and quadrupole couplings", "method": {"name": "r²SCAN", "program": "dft", "known_error": "These runs use the DFT code's usual PAW data, as the ground state did."}, "notes": ["The gradients are for atoms at rest. Vzz is the tensor's principal value of largest size. A coupling is the size of eQVzz/h, for the isotope's tabulated quadrupole moment Q (Stone, IAEA, INDC(NDS)-0833, 2021). A site's number counts its element's sites in the structure's order.", "Spin–orbit coupling is left out, which can move the gradients at and beside Hg. In our tests it moved some heavy elements' by next to nothing, and Bi's in Bi₂Se₃ by over half.", "The gradients are those of the magnetic state, whose order, uneven filling of the orbitals or slight distortion can give a site a gradient or an asymmetry that the structure's symmetry forbids. Where it makes a site's atoms differ, the largest is given. An NQR line leaves out the hyperfine field of that order, which would split it.", "The remaining notes are on the crystal's structure and ground state.", "r²SCAN can choose the wrong magnetic order, or give one to a crystal that really has none."], "caution": "Some of these results are doubtful; see the notes after them.", "structure": {"cell": {"a": 9.715, "c": 6.243}, "sites": [["Rb", "3d", 0.0408, 0.4597, 0], ["Rb", "3d", 0.2705, 0.223, 0.4697], ["Hg", "1a", 0, 0, 0.0067], ["Hg", "1b", "1/3", "2/3", 0.5479], ["Hg", "1c", "2/3", "1/3", 0.6478], ["F", "1a", 0, 0, 0.6699], ["F", "1b", "1/3", "2/3", 0.2088], ["F", "3d", 0.0396, 0.2078, 0.1986], ["F", "3d", 0.1841, 0.7351, 0.7343], ["F", "3d", 0.4681, 0.2651, 0.8413], ["F", "3d", 0.5297, 0.1336, 0.4588]], "relaxed_in": "r²SCAN", "starting_structure": "a calculated one from the Alexandria database"}, "values": {"sites": {"Rb1": {"Vzz_1e21_V_per_m2": 5.37, "asymmetry": 0.4, "isotope": "87Rb", "quadrupole_coupling_size_MHz": 17.3, "highest_NQR_line_MHz": 8.89}, "Rb2": {"Vzz_1e21_V_per_m2": 5.49, "asymmetry": 0.84, "isotope": "87Rb", "quadrupole_coupling_size_MHz": 17.7, "highest_NQR_line_MHz": 9.86}, "Hg1": {"Vzz_1e21_V_per_m2": -18.3, "asymmetry": 0.0, "Vzz_axis": "along c (towards a neighbouring F)", "isotope": "201Hg", "quadrupole_coupling_size_MHz": 172, "highest_NQR_line_MHz": 85.9}, "Hg2": {"Vzz_1e21_V_per_m2": -16.1, "asymmetry": 0.0, "Vzz_axis": "along c (towards a neighbouring F)", "isotope": "201Hg", "quadrupole_coupling_size_MHz": 151, "highest_NQR_line_MHz": 75.4}, "Hg3": {"Vzz_1e21_V_per_m2": 0.04, "asymmetry": 0.0, "Vzz_axis": "along c", "isotope": "201Hg", "quadrupole_coupling_size_MHz": 0.376, "highest_NQR_line_MHz": 0.188}, "F1": {"Vzz_1e21_V_per_m2": 13.4, "asymmetry": 0.0}, "F2": {"Vzz_1e21_V_per_m2": 13.2, "asymmetry": 0.0}, "F3": {"Vzz_1e21_V_per_m2": 9.53, "asymmetry": 0.06}, "F4": {"Vzz_1e21_V_per_m2": 9.84, "asymmetry": 0.03}, "F5": {"Vzz_1e21_V_per_m2": 20.7, "asymmetry": 0.02}, "F6": {"Vzz_1e21_V_per_m2": 21.0, "asymmetry": 0.03}}}, "ground_state": {"method": "r²SCAN", "program": "dft", "energy_above_hull_meV_per_atom": 62, "magnetic_order": "ferromagnetic", "kind_of_order_is_decided_in_this_method": false}, "notes_on_the_results": {"notes": ["We haven't compared a gradient at Hg1, Hg2 and Hg3 with measurement, so the known error doesn't cover it.", "Where the asymmetry is near 1, Vzz's sign and axis say little.", "The remaining notes are on the crystal's structure and ground state.", "The magnetic order is undecided, since the lowest states are too close to rank with confidence.", "At its size, the gap in r²SCAN is typically 20 to 40% too narrow, by our tests, and can be under half the real one."]}, "run_times": {"this_property": ["r²SCAN single point with electric field gradients (23 atoms, 96 k-points, spin-polarised): 72 s on 4 vCPUs (Intel Xeon)."]}}